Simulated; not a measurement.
{"series": "Exchange of Cl in SnCl2 with a co-reactant, in the gas", "what_changes": "the co-reactant", "about": "These values are gathered from the members' own records, and the series may have further members that aren't given here. A pair of members is compared in the methods that have both. The methods disagree on it if two put it in opposite orders, each by more than any stated margin, and it's otherwise too close to tell if one is within that margin. Signs are counted likewise. A percentage is null where the mean size is within the margin. Agreement between methods doesn't show that they're right.", "quantities": [{"quantity": "the reaction's enthalpy at 298 K, in kJ/mol", "methods_and_checks": ["Single points, in Gaussian bases, on PBE0-D3(BJ) structures, with shared vibrational and spin–orbit terms. CCSD(T) is in a triple-zeta basis, with MP2's correction to quadruple zeta. A member may never have been made. The check that follows covers only the members that are marked as within it. On 30 measured exchange enthalpies (nearly all the mean, per ligand, of replacing all of a centre's halides, methyls or hydrides with HF or water), ωB97M-V is off by a mean of 5 kJ/mol (11%), and passes the marks that were set beforehand."], "members": [{"member": "HF, which leaves F on the centre and gives H–Cl", "ωB97M-V": 18.4, "PBE0-D3(BJ)": 26.8, "r²SCAN-D4": 17.6, "ωB97M(2)": 17.1, "CCSD(T)": 23.2}, {"member": "NH3, which leaves NH2 on the centre and gives H–Cl", "ωB97M-V": 77.9, "PBE0-D3(BJ)": 81.9, "r²SCAN-D4": 79.7, "ωB97M(2)": 75.3, "CCSD(T)": 75.1}, {"member": "H2O, which leaves OH on the centre and gives H–Cl", "ωB97M-V": 51.2, "PBE0-D3(BJ)": 57.5, "r²SCAN-D4": 50.9, "ωB97M(2)": 47.7, "CCSD(T)": 50.7}], "agreement": {"margin": 4.0, "all methods": {"on_each_member's_sign": {"agree": 3, "disagree": 0}, "on_each_pair's_order": {"agree": 3, "disagree": 0}}, "PBE0-D3(BJ) against ωB97M-V": {"on_each_member's_sign": {"agree": 3, "disagree": 0}, "on_each_pair's_order": {"agree": 3, "disagree": 0}, "mean_difference": 6.23, "mean_absolute_difference_as_percent_of_the_mean_size": 12.7, "mean_absolute_difference_in_changes_between_members_as_percent_of_their_mean_size": 7.4}, "r²SCAN-D4 against ωB97M-V": {"on_each_member's_sign": {"agree": 3, "disagree": 0}, "on_each_pair's_order": {"agree": 3, "disagree": 0}, "mean_difference": 0.233, "mean_absolute_difference_as_percent_of_the_mean_size": 2.0, "mean_absolute_difference_in_changes_between_members_as_percent_of_their_mean_size": 4.4}, "ωB97M(2) against ωB97M-V": {"on_each_member's_sign": {"agree": 3, "disagree": 0}, "on_each_pair's_order": {"agree": 3, "disagree": 0}, "mean_difference": -2.47, "mean_absolute_difference_as_percent_of_the_mean_size": 5.0, "mean_absolute_difference_in_changes_between_members_as_percent_of_their_mean_size": 3.7}, "CCSD(T) against ωB97M-V": {"on_each_member's_sign": {"agree": 3, "disagree": 0}, "on_each_pair's_order": {"agree": 3, "disagree": 0}, "mean_difference": 0.5, "mean_absolute_difference_as_percent_of_the_mean_size": 5.5, "mean_absolute_difference_in_changes_between_members_as_percent_of_their_mean_size": 12.8}}}, {"quantity": "the saddle point's enthalpy over the separate reactants at 298 K, in kJ/mol", "methods_and_checks": ["Single points, in Gaussian bases, on PBE0-D3(BJ) structures, with shared vibrational and spin–orbit terms. CCSD(T) is in a triple-zeta basis, with MP2's correction to quadruple zeta. A member may never have been made. The check that follows covers only the members that are marked as within it. A check on 9 measured activation energies (of β-hydride elimination from alkyls of B, Al and Ga, and of the decay of SiH4, Si2H6 and GeH4) missed its marks, as only 5 gave a saddle in PBE0. With ωB97M-V added for such saddles, 9 of the same cases give one, and ωB97M-V is off by a mean of 10 kJ/mol (6.3%), and most on Si2H6, whose saddle lies under its products. Its changes between like molecules are 83% off, and too few are clear for a verdict. Any complex of the two reactants isn't calculated here. Where a Lewis acid meets a base such as NH3 or H2O, the barrier from their complex can be higher by 100 kJ/mol or more."], "members": [{"member": "HF, which leaves F on the centre and gives H–Cl", "note": "The saddle lies below the separate reactants, which first bind to each other. In enthalpy the saddle lies below the separate products, so parting those takes more than this barrier.", "ωB97M-V": -7.5, "PBE0-D3(BJ)": -6.6, "r²SCAN-D4": -20.1, "ωB97M(2)": -5.3, "CCSD(T)": 1.0}, {"member": "H2O, which leaves OH on the centre and gives H–Cl", "note": "PBE0-D3(BJ) gave no saddle here that could be followed down to both sides, so for this barrier the structures and vibrations of the saddle and the reactants are ωB97M-V's. In enthalpy the saddle lies below the separate products, so parting those takes more than this barrier.", "ωB97M-V": 24.2, "PBE0-D3(BJ)": 23.8, "r²SCAN-D4": 15.3, "ωB97M(2)": 23.5, "CCSD(T)": 26.3}], "agreement": {"margin": 4.0, "all methods": {"on_each_member's_sign": {"agree": 1, "disagree": 0, "too_close_to_tell": 1}, "on_each_pair's_order": {"agree": 1, "disagree": 0}}, "PBE0-D3(BJ) against ωB97M-V": {"on_each_member's_sign": {"agree": 2, "disagree": 0}, "on_each_pair's_order": {"agree": 1, "disagree": 0}, "mean_difference": 0.25, "mean_absolute_difference_as_percent_of_the_mean_size": 4.1, "mean_absolute_difference_in_changes_between_members_as_percent_of_their_mean_size": 4.1}, "r²SCAN-D4 against ωB97M-V": {"on_each_member's_sign": {"agree": 2, "disagree": 0}, "on_each_pair's_order": {"agree": 1, "disagree": 0}, "mean_difference": -10.8, "mean_absolute_difference_as_percent_of_the_mean_size": 67.8, "mean_absolute_difference_in_changes_between_members_as_percent_of_their_mean_size": 11.7}, "ωB97M(2) against ωB97M-V": {"on_each_member's_sign": {"agree": 2, "disagree": 0}, "on_each_pair's_order": {"agree": 1, "disagree": 0}, "mean_difference": 0.75, "mean_absolute_difference_as_percent_of_the_mean_size": 9.1, "mean_absolute_difference_in_changes_between_members_as_percent_of_their_mean_size": 9.1}, "CCSD(T) against ωB97M-V": {"on_each_member's_sign": {"agree": 1, "disagree": 0, "too_close_to_tell": 1}, "on_each_pair's_order": {"agree": 1, "disagree": 0}, "mean_difference": 5.3, "mean_absolute_difference_as_percent_of_the_mean_size": 33.4, "mean_absolute_difference_in_changes_between_members_as_percent_of_their_mean_size": 20.2}}}]}